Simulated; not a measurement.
{"formula": "CaP", "space_group": "P-6m2", "property": "spin–orbit splittings at the band edges", "method": {"name": "r²SCAN with spin–orbit coupling", "program": "dft", "known_error": "In our tests on 11 semiconductors with no atom heavier than tellurium, r²SCAN's split-off energies were typically 5% under the measured ones (in Carrier and Wei, arXiv:cond-mat/0403409), while its gaps are usually too narrow, and its spin splittings have had only one test against measurement (Sakano et al., arXiv:1205.3005)."}, "notes": ["The bands, and so the gap, were made self-consistent with spin–orbit coupling, with no atom moved."], "values": {"r²SCAN_gap_without_the_coupling_eV": 0.57, "r²SCAN_gap_with_the_coupling_eV": 0.55, "valence_top_at": "Γ", "conduction_bottom_at": "A", "valence_spin_splitting_meV": 0, "valence_spin_splitting_coefficient_α_eV_Å": "under 0.05", "conduction_spin_splitting_meV": 0, "conduction_spin_splitting_coefficient_α_eV_Å": "under 0.05"}, "structure": {"cell": {"a": 4.469, "c": 5.609}, "sites": [["Ca", "1a", 0, 0, 0], ["Ca", "1d", "1/3", "2/3", 0.5], ["P", "2i", "2/3", "1/3", 0.2093]], "relaxed_in": "r²SCAN", "starting_structure": "a calculated one from the Alexandria database"}, "ground_state": {"method": "r²SCAN", "program": "dft", "energy_above_hull_meV_per_atom": 42, "magnetic_order": "none"}, "notes_on_the_results": {"notes": ["Without the coupling, neither edge is a threefold level that lies clear of the other bands, so no split-off energy is given.", "Spins at the valence edge: the band's two branches lie within 1 meV of each other. Near Γ they have no splitting that is linear in k, or one with a coefficient under 0.05 eV Å.", "Spins at the conduction edge: the band's two branches lie within 1 meV of each other. Near A they have no splitting that is linear in k, or one with a coefficient under 0.05 eV Å.", "The remaining notes are on the crystal's structure and ground state.", "The crystal lies 42 meV per atom above another structure of this formula, one from the Materials Project in space group P-62m.", "At its size, the gap in r²SCAN is typically 20 to 40% too narrow, by our tests, and can be under half the real one."]}, "run_times": {"this_property": ["r²SCAN+SOC single point with band energies (4 atoms, 180 k-points, with a search for the band edges over many further k-points): 7 s on 16 vCPUs (AMD EPYC)."]}}